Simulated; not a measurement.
{"material": "Fm-3m Al(100) on Pnma NiGe(001)", "family": "joints between two conductors", "design": {"substrate": "NiGe", "film": "Al", "fit": 1}, "method": "One abrupt interface between two stoichiometric slabs in vacuum, at 0 K, with the film strained to the substrate. Indices are on the axes of each space group's standard setting. Each crystal was relaxed beforehand in r²SCAN+rVV10 in VASP. The learned potential PET-MAD ranked its faces and endings, and with D3 chose the arrangement, and but for magnetic metals and some other magnets set the film's thinning and inner displacements and each slab's far face, which DFT holds as they are. r²SCAN+rVV10 in our DFT code (PAW, 480 eV, dipole correction) relaxed up to 6 Å on each side of the interface, and the same atoms of each slab alone, for up to three pairs of endings. The values are those of the pair with the highest work of separation less the cost of its two cuts, which is the potential's less what the bare slabs gain in DFT.", "check_against_measurements": {"summary": "The works were compared with published values for 30 pairs. The 6 pairs of solid elements, whose values rest on estimated surface energies, were 0.27 J/m² off (root mean square), but the 24 of a metal on a carbide, nitride or boride, mostly measured as liquid drops and then raised by 28% (the median by which the solid metals' calculated surface energies exceed their liquids' measured surface tensions), were 1.3 J/m² too high on average, and their differences hardly beat predicting none (1.15 against 1.26 J/m²). The work functions of 41 faces, nearly all of elements, were 0.31 eV off, and 0.11 eV too low on average. Works between other compounds, and the distance, are unchecked. About a fifth of the library was added after this comparison: most of its magnets, ordered alloys and semimetals, every crystal of over 24 atoms, and those with Pr, Nd or a noble gas.", "properties": {"work of separation": {"bar": "missed, with an error in a change of 1.18 J/m², against a bar of 0.45 and 1.44 for predicting no change", "least_change_taken_as_resolved": "1.45 J/m²"}, "contact potential": {"bar": "missed, with an error in a change of 0.41 eV, against a bar of 0.30 and 0.82 for predicting no change", "least_change_taken_as_resolved": "0.45 eV"}}}, "warnings": ["Nothing tests how far the two crystals would react in time, or whether this interface could be grown. Other faces, endings or oxygen contents can give very different values."], "substrate": {"formula": "NiGe", "space_group": "Pnma", "lattice_lengths_A": [5.315, 3.426, 5.777], "face": "(001)", "cells_in_the_ending": 1, "outer_planes_before_relaxing": "Ge, Ni at 0.6 Å, Ni at 1.3 Å, Ge at 1.9 Å", "on_the_relaxed_bare_face": "each element's outermost atom lies at a depth of 0.0 Å for Ge and 0.8 Å for Ni", "bare_work_function_eV": 4.55}, "film": {"formula": "Al", "space_group": "Fm-3m", "lattice_lengths_A": [3.978, 3.978, 3.978], "face": "(100)", "cells_in_the_ending": 1, "outer_planes_before_relaxing": "Al, Al at 2.0 Å", "note": "The lattice lengths are the unstrained crystal's, and the bare levels the strained film's.", "bare_work_function_eV": 4.34}, "fit": "7 cells of Al(100) on 3 of NiGe(001), with [01-3] along [1-10], in 54.6 Å² and 90 atoms; the film is strained by +2.5% and −3.8% in the plane and +0.9% along its normal", "values": {"work_of_separation_J_per_m2": 2.21, "shortest_distance_across_A": 2.47, "contact_potential_eV": -0.2}, "standard_errors": {}, "definitions": {"work_of_separation_J_per_m2": "The energy to part the interface into two relaxed slabs, with the film still strained.", "shortest_distance_across_A": "The shortest distance between an atom of the substrate and one of the film.", "contact_potential_eV": "The film's work function less the substrate's, on the bare faces that join."}, "search": ["the learned potential PET-MAD, with D3's dispersion, relaxed 32 placings, and has a work of separation of 2.36 J/m² for this one", "NiGe ends, before relaxing and in one cell of its face, in Ge, Ni at 0.6 Å, Ni at 1.3 Å, Ge at 1.9 Å"], "other_endings": [], "bonding": "shortest distance across 2.47 Å (Al–Ni, the film's atom first); contacts within 1.17 times their covalent radii and 0.7 Å of both atoms' shortest: Al–Ni 20.1 per nm² at 2.47–2.81 Å, Al–Ge 16.5 per nm² at 2.49–2.80 Å", "structure": {"cell_A": [[3.426, 5.315, 0.0], [-6.851, 5.315, 0.0], [0.0, 0.0, 35.84]], "symbols": "Ge Ni Ni Ge Ge Ni Ni Ge Ge Ni Ni Ge Ge Ni Ni Ge Ge Ni Ni Ge Ge Ni Ni Ge Ge Ni Ni Ge Ge Ni Ni Ge Ge Ni Ni Ge Ge Ni Ni Ge Ge Ni Ni Ge Ge Ni Ni Ge Al Al Al Al Al Al Al Al Al Al Al Al Al Al Al Al Al Al Al Al Al Al Al Al Al Al Al Al Al Al Al Al Al Al Al Al Al Al Al Al Al Al", "substrate_atoms": 48, "positions_from_the_learned_potential_A": [[-2.56, 6.93, 6.92], [-0.85, 5.44, 7.47], [-0.85, 8.03, 8.05], [-2.57, 9.6, 8.57], [-0.85, 6.37, 9.68], [-2.57, 7.96, 10.25], [-5.99, 5.28, 10.9], [-4.28, 3.68, 11.53], [-2.58, 6.95, 12.52], [-0.89, 5.34, 13.15], [-0.83, 7.96, 13.79], [-2.57, 9.5, 14.32], [-0.85, 6.27, 15.43], [-2.54, 7.81, 15.89], [-6.07, 5.86, 17.23], [-4.55, 3.93, 17.06], [0.86, 1.62, 6.92], [-4.28, 5.44, 7.47], [-4.28, 8.03, 8.05], [0.86, 4.29, 8.57], [-4.28, 6.37, 9.68], [0.86, 2.65, 10.25], [0.86, 5.28, 10.9], [-4.28, 8.99, 11.53], [0.86, 1.64, 12.49], [-4.3, 5.34, 13.2], [-4.31, 7.97, 13.79], [0.86, 4.32, 14.35], [-4.36, 6.31, 15.48], [0.93, 2.7, 15.98], [0.91, 5.31, 16.65], [-4.1, 9.15, 16.98], [0.86, 6.93, 6.92], [2.57, 5.44, 7.47], [-0.85, 2.71, 8.05], [-2.57, 4.29, 8.57], [-0.85, 1.05, 9.68], [-2.57, 2.65, 10.25], [-2.57, 5.28, 10.9], [-0.86, 3.68, 11.53], [0.87, 6.94, 12.51], [2.61, 5.36, 13.17], [-0.85, 2.69, 13.78], [-2.58, 4.28, 14.43], [-0.81, 1.08, 15.44], [-2.67, 2.63, 16.05], [-2.62, 5.36, 16.86], [-0.86, 3.71, 17.02], [0.32, 7.05, 28.92], [-0.17, 5.15, 26.88], [0.32, 7.05, 24.86], [-0.19, 5.16, 22.83], [0.33, 7.09, 20.8], [-0.19, 5.24, 18.93], [-4.58, 4.02, 28.92], [-1.64, 7.43, 26.88], [-4.57, 4.02, 24.86], [-1.65, 7.43, 22.83], [-4.54, 4.02, 20.9], [-1.93, 7.25, 18.52], [-2.13, 5.53, 28.92], [-2.62, 3.64, 26.88], [-2.13, 5.53, 24.86], [-2.6, 3.64, 22.86], [-2.12, 5.53, 20.85], [-2.66, 3.62, 18.87], [-6.04, 6.29, 28.92], [-3.11, 9.71, 26.88], [-6.04, 6.29, 24.86], [-3.11, 9.7, 22.86], [-6.05, 6.34, 20.95], [-3.06, 9.75, 19.16], [-3.6, 7.81, 28.92], [-4.09, 5.91, 26.88], [-3.6, 7.81, 24.86], [-4.09, 5.92, 22.86], [-3.62, 7.75, 20.8], [-4.16, 5.86, 18.87], [-0.66, 3.26, 28.92], [-1.15, 1.36, 26.88], [-0.66, 3.26, 24.86], [-1.18, 1.35, 22.83], [-0.65, 3.23, 20.77], [-1.34, 1.27, 18.43], [1.79, 4.78, 28.92], [1.3, 2.88, 26.88], [1.79, 4.78, 24.86], [1.29, 2.9, 22.86], [1.76, 4.77, 20.83], [1.09, 2.66, 18.66]], "relaxed_positions_A": [[-2.56, 6.93, 6.92], [-0.85, 5.44, 7.47], [-0.85, 8.03, 8.05], [-2.57, 9.6, 8.57], [-0.85, 6.37, 9.68], [-2.57, 7.96, 10.25], [-5.99, 5.28, 10.9], [-4.28, 3.68, 11.53], [-2.57, 6.95, 12.51], [-0.87, 5.34, 13.15], [-0.85, 7.97, 13.79], [-2.56, 9.57, 14.37], [-0.87, 6.26, 15.42], [-2.54, 7.84, 15.91], [-6.04, 5.76, 17.19], [-4.49, 3.85, 17.15], [0.86, 1.62, 6.92], [-4.28, 5.44, 7.47], [-4.28, 8.03, 8.05], [0.86, 4.29, 8.57], [-4.28, 6.37, 9.68], [0.86, 2.65, 10.25], [0.86, 5.28, 10.9], [-4.28, 8.99, 11.53], [0.88, 1.64, 12.5], [-4.27, 5.33, 13.19], [-4.28, 7.97, 13.8], [0.87, 4.32, 14.37], [-4.32, 6.3, 15.48], [0.92, 2.67, 15.96], [0.85, 5.29, 16.68], [-4.16, 9.1, 17.05], [0.86, 6.93, 6.92], [2.57, 5.44, 7.47], [-0.85, 2.71, 8.05], [-2.57, 4.29, 8.57], [-0.85, 1.05, 9.68], [-2.57, 2.65, 10.25], [-2.57, 5.28, 10.9], [-0.86, 3.68, 11.53], [0.87, 6.95, 12.52], [2.6, 5.35, 13.16], [-0.83, 2.67, 13.77], [-2.56, 4.27, 14.44], [-0.83, 1.06, 15.46], [-2.69, 2.62, 16.03], [-2.57, 5.34, 16.92], [-0.87, 3.6, 17.1], [0.3, 7.03, 28.99], [-0.19, 5.13, 26.95], [0.3, 7.03, 24.92], [-0.2, 5.13, 22.91], [0.32, 7.05, 20.88], [-0.18, 5.22, 18.96], [-4.59, 3.99, 28.99], [-1.66, 7.41, 26.95], [-4.59, 3.99, 24.92], [-1.67, 7.39, 22.93], [-4.56, 3.99, 20.98], [-1.94, 7.21, 18.58], [-2.15, 5.51, 28.99], [-2.64, 3.61, 26.95], [-2.15, 5.51, 24.92], [-2.61, 3.61, 22.93], [-2.12, 5.5, 20.94], [-2.65, 3.6, 18.99], [-6.06, 6.27, 28.99], [-3.13, 9.68, 26.95], [-6.06, 6.27, 24.92], [-3.13, 9.67, 22.94], [-6.06, 6.31, 20.99], [-3.06, 9.71, 19.2], [-3.61, 7.79, 28.99], [-4.1, 5.89, 26.95], [-3.61, 7.79, 24.92], [-4.1, 5.89, 22.94], [-3.61, 7.72, 20.88], [-4.16, 5.81, 18.93], [-0.68, 3.23, 28.99], [-1.17, 1.33, 26.95], [-0.68, 3.23, 24.92], [-1.18, 1.32, 22.91], [-0.64, 3.21, 20.84], [-1.31, 1.21, 18.48], [1.77, 4.75, 28.99], [1.28, 2.85, 26.95], [1.77, 4.75, 24.92], [1.27, 2.87, 22.93], [1.76, 4.74, 20.89], [1.08, 2.59, 18.7]], "largest_force_eV_per_A": 0.064}, "run_times": ["structure search with the learned potential PET-MAD and D3 (90 atoms): 170 s on 16 vCPUs (AMD EPYC).", "r²SCAN+rVV10 relaxation of a slab in our DFT code, 3 runs (42 to 90 atoms): 26 to 181 s each on 16 vCPUs (AMD EPYC).", "r²SCAN+rVV10 single point of a slab in our DFT code, 3 runs (42 to 90 atoms): 18 to 144 s each on 16 vCPUs (AMD EPYC)."]}